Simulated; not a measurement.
{"formula": "Ba7Ru4O15Br2", "space_group": "R-3m", "property": "optical response and colour of a metal", "method": {"name": "r²SCAN", "program": "dft", "known_error": "In our tests on 21 metals, its reflectance near 633 nm missed the measured one by 4 percentage points in the median, but by 19 to 28 in copper, TiN and AuAl₂, and in an earlier test by 38 in VN."}, "notes": ["The spectrum is that of independent particles, without local fields or spin–orbit coupling. The free electrons' damping isn't calculated, but taken as 0.1 eV. The transitions between bands are smeared by 0.1 eV, and their lifetimes, which would smooth peaks and dips, are left out.", "A reflectance is a flat surface's at normal incidence, and the colour is that of its mirror reflection in daylight. They and ε are means over polarisations. The film is free-standing and has that mean ε, and the sunlight is AM1.5G. The sphere is far smaller than the wavelength, and a value for a range is a mean over photon energy. The dip is the lowest clear local minimum from 390 to 750 nm, and its place is only rough.", "These are the figures of the magnetic order that is given, and can change much with that order. The plasma energy and colour can be far off if the moments are false.", "The lowest plasmon is taken as the first energy at which ε₁ rises through zero with an ε₂ under 2, or under 5 if that zero is sharp. The strongest peak of energy loss can lie far higher.", "The remaining notes are on the crystal's structure and ground state.", "Without a U, r²SCAN can turn an insulating oxide or halide with moments into a metal.", "r²SCAN can give a metal moments that are too large, or that the real one lacks, and can choose the wrong order."], "caution": "The crystal's structure or ground state is in some doubt; see the notes after the results.", "structure": {"cell": {"a": 5.816, "c": 52.951}, "sites": [["Ba", "3a", 0, 0, 0], ["Ba", "6c", 0, 0, 0.0814], ["Ba", "6c", 0, 0, 0.2089], ["Ba", "6c", 0, 0, 0.2876], ["Ru", "6c", 0, 0, 0.3535], ["Ru", "6c", 0, 0, 0.4047], ["O", "9e", 0.5, 0, 0], ["O", "18h", 0.1513, 0.8487, 0.6221], ["O", "18h", 0.1604, 0.8396, 0.4226], ["Br", "6c", 0, 0, 0.1439]], "relaxed_in": "r²SCAN", "starting_structure": "a measured one from the Crystallography Open Database"}, "values": {"unscreened_plasma_energy_of_free_electrons_eV": 1.18, "least_unscreened_plasma_energy_over_polarisations_eV": 0.0, "polarisation_of_plasmon_and_onset": "across c", "lowest_plasmon_eV": 0.68, "interband_onset_eV": null, "width_of_clear_window_above_plasmon_eV": 0.57, "reflectance_percent": {"450 nm": 16, "550 nm": 15, "633 nm": 12, "650 nm": 11}, "permittivity_at_633_nm": {"ε1": 4.1, "ε2": 0.42}, "dip_in_reflectance": {"wavelength_nm": 700, "reflectance_percent": 9}, "interband_ε2": {"0.5 eV": 0.5, "0.75 eV": 0.67, "1 eV": 1.6, "1.25 eV": 2.5, "1.5 eV": 3.4, "2 eV": 0.41, "3 eV": 1.8, "5 eV": 3.5}, "colour_CIELAB": {"L*": 45, "a*": -5, "b*": -6, "C*": 7}, "sunlight_absorbed_by_an_opaque_piece_percent": 84, "daylight_through_a_10_nm_film_percent": 90, "width_of_hyperbolic_range_eV": 0.3, "absorption_of_a_small_sphere_in_water_um2_per_um3": {"400 to 700 nm": 3.9, "700 to 1350 nm": 4.8}, "mean_interband_ε2_from_800_to_2500_nm": 1.7}, "ground_state": {"method": "r²SCAN", "program": "dft", "energy_above_hull_meV_per_atom": 0, "magnetic_order": "ferrimagnetic", "kind_of_order_is_decided_in_this_method": false}, "notes_on_the_results": {"notes": ["The free electrons' plasma energy is 1.18 eV (1.4 across c and 0.0 along c). The plasmon is given for light polarised across c, where the crystal conducts best. With the transitions between bands, the lowest plasmon lies at 0.68 eV, where that polarisation's ε₁ rises through zero and ε₂, with the free electrons' part, is 1.1. By axis, the lowest plasmons are: 0.68 eV across c and none under 8 eV along c.", "Up to 8 eV, the mean ε₂ of the transitions between bands has 5 peaks, of which the lowest in energy and the most prominent are 3.3 at 1.4 eV, 2.5 at 3.3 eV, 5.1 at 6.6 eV and 5.1 at 7.1 eV. For light polarised across c, the ε₂ of the transitions between bands is already over 1 at 0.3 eV, the lowest energy that is looked at, so no onset is given. But it falls under 1 higher up. Counting only energies below 5 eV, it stays there longest from 0.45 eV, and that stretch ends at 1.25 eV. It stays under 1 from the plasmon up to 1.25 eV, which is a clear window of 0.57 eV.", "At 633 nm, depending on the polarisation, it reflects 13% across c and 9% along c, a contrast of 4 points.", "Between 0.5 and 5 eV, a small sphere of it in water absorbs with its most prominent peak at 0.54 eV, where its cross-section for each volume is 20 μm² per μm³ and ε is −3.2 + 1.9i for the polarisation that absorbs most. The sphere's plasmon needs ε₁ near −3.5 and a small ε₂.", "From 0.3 eV, the lowest energy that is looked at, to 0.60 eV the crystal is hyperbolic: ε₁ is negative for one polarisation and positive for another, and in both larger in size than ε₂. The loss matters least at 0.40 eV, where ε is −10 + 4.5i across c and 7.6 + 0.01i along c. Its upper end is set by the negative ε₁, and just beyond it ε is −1.3 + 1.4i across c.", "The remaining notes are on the crystal's structure and ground state.", "The magnetic order is undecided, since the lowest states are too close to rank with confidence.", "The Ru ions lie on a symmetry axis and, by a rough count from the net moment, may have their d level partly filled, and no run started from a Jahn–Teller distortion that alternates from ion to ion. So r²SCAN could have missed a gap that needs such a distortion, or an order of the orbitals or charges.", "The ground state leaves out spin–orbit coupling, which is strong on Ru, and can change or remove the moments, and with them the order and any gap."]}, "run_times": {"this_property": ["r²SCAN single point with independent-particle optics (28 atoms, 200 k-points, 326 bands, k·p interpolation between the k-points, spin-polarised): 3.0 min on 16 vCPUs (AMD EPYC)."]}}